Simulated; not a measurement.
{"formula": "CdZnS2", "space_group": "Pna2_1", "property": "point defect", "of": {"defect": "S on Zn's site"}, "method": {"name": "HSE06 supercell at one k-point, with the atoms held where r²SCAN left them after a search in PBEsol, and corrected for its size", "program": "VASP 6.6.1, with our DFT code for the band gap and the permittivities, and pydefect 0.10.1 for the correction"}, "notes": ["Charges from +4 to −2 were calculated, in a supercell of 48 atoms whose images lie 9.5 Å apart. There, at one mean-value k-point, away from Γ, VASP relaxed 27 defect structures with PBEsol, and then, with r²SCAN, the best at each charge that the defect held. A relaxation stops, often at its first step in the second functional, once it is predicted to gain under 4 meV more in the first or 8 meV in the second, and that gain is counted. One that runs out of steps may have up to 50 meV left. The size correction (after Kumagai and Oba) uses a static permittivity of 8.6 to 9.2 by axis.", "Only the nearest neighbours are listed, so longer bonds may be left out.", "The remaining notes are on the crystal's structure and ground state.", "The gap in r²SCAN is typically 20 to 30% too narrow, by our tests."], "caution": "Some of these results are doubtful; see the notes after them.", "values": {"host_band_gap_eV": 2.69, "stable_charges": [2, 1, 0, -1, -2], "transition_levels": [{"charges": "+2/+1", "above_valence_band_eV": 0.25, "below_conduction_band_eV": 2.44}, {"charges": "+1/0", "above_valence_band_eV": 0.73, "below_conduction_band_eV": 1.96}, {"charges": "0/-1", "above_valence_band_eV": 1.99, "below_conduction_band_eV": 0.7}, {"charges": "-1/-2", "above_valence_band_eV": 2.13, "below_conduction_band_eV": 0.55}]}, "structure": {"cell": {"a": 6.866, "b": 7.988, "c": 6.5}, "sites": [["Cd", "4a", 0.0876, 0.1235, 0], ["Zn", "4a", 0.0781, 0.6261, -0.0003], ["S", "4a", 0.0678, 0.6115, 0.6402], ["S", "4a", 0.097, 0.1386, 0.6083]], "relaxed_in": "r²SCAN", "starting_structure": "a calculated one from the Alexandria database"}, "ground_state": {"method": "r²SCAN", "program": "our DFT code", "energy_above_hull_meV_per_atom": 6, "magnetic_order": "none"}, "notes_on_the_results": {"notes": ["VASP then ran HSE06 on five of the defect's structures and on the perfect cell, with the atoms held. Those are the states that were stable in r²SCAN or might become so, and the hybrid hasn't tested any other charge. The valence-band top is the perfect cell's highest level, moved by r²SCAN's step from its k-point to the true top, and the gap of 2.7 eV is HSE06's by our DFT code.", "As the Fermi level rises through the gap, the defect's charge goes from +2 to +1, then 0, then −1, then −2. (+2/+1) lies 0.25 eV above the valence-band top and 2.44 eV below the conduction-band bottom. (+1/0) lies 0.73 eV above the valence-band top and 1.96 eV below the conduction-band bottom. (0/−1) lies 1.99 eV above the valence-band top and 0.70 eV below the conduction-band bottom. (−1/−2) lies 2.13 eV above the valence-band top and 0.55 eV below the conduction-band bottom.", "Counting from the valence-band top, the study from r²SCAN's energies, in the same gap, has (+2/+1) at 0.34 eV; (+1/0) at 0.76 eV; (0/−1) at 1.91 eV; (−1/−2) at 2.06 eV.", "At a charge of +2, it has 2 S at 2.05 to 2.13 Å, where Zn had 4 S at 2.34 Å (of which 2 S are now 2.62 to 2.65 Å away). At a charge of +1, with one unpaired electron and 80% of the atoms' spin on three S, it has 2 S at 2.12 Å, where Zn had 4 S at 2.34 Å (of which 2 S are now 2.79 to 2.86 Å away), and lies 0.5 Å off the site. At a charge of 0, it has 3 S at 2.21 to 2.57 Å, where Zn had 4 S at 2.34 Å (of which 1 S is now 3.25 Å away), and lies 0.9 Å off the site. At a charge of −1, with one unpaired electron and 58% of the atoms' spin on one S, it has 2 S at 2.12 to 2.58 Å, where Zn had 4 S at 2.34 Å (of which 2 S are now 2.95 to 3.34 Å away), and lies 1.1 Å off the site. At a charge of −2, it has 2 S at 2.31 to 2.55 Å and 2 Cd at 2.68 to 2.73 Å, where Zn had 4 S at 2.34 Å (of which 2 S are now 3.44 to 3.47 Å away), and lies 1.6 Å off the site, and one S atom has moved 1.1 Å away from the defect's site.", "That near the valence-band top, and at so high a charge, (+2/+1) may not lie in the gap at all, given the error of the correction for the cell's size.", "The charge −1 is stable by only 0.07 eV, which is within this method's error, so it may not be stable at all. HSE06 often makes so wide a gap too narrow, by a few tenths of an eV or, in the widest, by over 2 eV, so levels may lie further from one edge or both than is given, and one just inside the true gap may be missed."], "on_the_method": {"known_error": "This sort of defect wasn't checked systematically, but donors' levels deeper than 0.1 eV were 0.3 eV from measured ones on average, and anion vacancies' 0.5 eV."}}, "run_times": {"this_property": ["Our DFT code, r²SCAN single point (16 atoms, 36 k-points): 22 s on 4 vCPUs (AMD EPYC).", "Our DFT code, HSE06 single point (16 atoms, 36 k-points): 91 s on 16 vCPUs (AMD EPYC).", "Our DFT code, r²SCAN single point with band energies (16 atoms, 54 k-points, bands at 4 k-points): 28 s on 4 vCPUs (AMD EPYC).", "Our DFT code, r²SCAN DFPT Γ-point phonons, permittivity and Born charges with their ground state (16 atoms, 48 k-points, 150-point k-mesh for the density and further k-points of its own for the field's response): 2.8 min on 16 vCPUs (AMD EPYC).", "pydefect, finite-size charge corrections, 29 runs: 1 to 3 s each on 4 vCPUs (AMD EPYC), summing to 60 s.", "Its runs, timed or not, include those on the perfect crystal, and the semilocal search for the defect's structures."]}}